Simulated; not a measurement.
{"formula": "LaCu2PuO2S2", "space_group": "P4mm", "property": "orbital make-up of the electronic states", "method": {"name": "r²SCAN, with Löwdin's projections of the states", "program": "our DFT code", "known_error": "In our tests on 61 crystals, our DFT code and VASP agreed within 0.05 eV on a centre and 1 point on a share nine times in ten, but another choice of orbitals often changes a share by 10 to 60% of itself, and typically moves a centre by 0.1 eV, or by 0.3 for an early metal's d and 0.7 for a metal's p."}, "notes": ["Our DFT code projects the states on free atoms' orbitals, made orthogonal by Löwdin's method, and our own script averages over energy, so counts and shares are approximate.", "A shell's centre is the mean energy of the middle 80% of its filled states, over all its element's atoms, and its marks are the means around their 10% and 90% points. Its count includes its share of the bonds, so a formally empty shell has one too.", "What a shell has below the lowest energy that is counted, as in the 2s bands of N, O and F, is left out, so its count can be short.", "Energies are from the valence-band top, and states are counted down to −12 eV. A shell may have gaps between its marks, so its centre is a mean and needn't be a level. Weight in a distant band can pull a mark far out, and the centre too.", "In reality the 5f states of Pu are much changed by spin–orbit coupling and by correlation, which are left out, so their figures are only a rough guide.", "The shares of the highest filled and the lowest empty state are means over any states that are degenerate with them. Those within 0.3 eV can differ, since a flatter band nearby can outweigh that state.", "The rest of the states lies in shells that aren't named, such as most elements' outer s, or in no orbital, as between the atoms. Most metals' empty p shells aren't projected on, so their neighbours' counts and shares take in part of that weight.", "The d shells of La and Pu are wide enough to take in part of the neighbours' states, so their weight in the filled states can be too high.", "The f shell of La is empty in the free atom, so its count is mixed in from other states, and its weight in the filled states depends much on the projection.", "The remaining notes are on the crystal's structure and ground state.", "A partly filled 5f shell has several states in r²SCAN, and a calculation can end in one that is up to 0.1 eV per atom above the lowest, with another gap and another ranking of the magnetic orders.", "r²SCAN puts the filled 5f levels of plutonium too high and the empty ones too low, so the real gap may be much wider than r²SCAN's.", "r²SCAN can choose the wrong magnetic order, or give one to a crystal that really has none."], "caution": "The crystal's structure or ground state is in some doubt; see the notes after the results.", "values": {"filled_shells": {"La 5d": {"electrons_per_atom": 1.3, "centre_eV": -5.01, "lower_mark_eV": -6.3, "upper_mark_eV": -2.5}, "La 4f": {"electrons_per_atom": 0.2, "centre_eV": -3.89, "lower_mark_eV": -5.4, "upper_mark_eV": -1.5}, "Cu 3d": {"electrons_per_atom": 9.8, "centre_eV": -3.06, "lower_mark_eV": -4.9, "upper_mark_eV": -1.8}, "Pu 6d": {"electrons_per_atom": 1.4, "centre_eV": -5.03, "lower_mark_eV": -6.6, "upper_mark_eV": -2.2}, "Pu 5f": {"electrons_per_atom": 5.2, "centre_eV": -1.04, "lower_mark_eV": -3.3, "upper_mark_eV": -0.1}, "O 2p": {"electrons_per_atom": 4.7, "centre_eV": -4.67, "lower_mark_eV": -5.7, "upper_mark_eV": -3.5}, "S 3p": {"electrons_per_atom": 4.8, "centre_eV": -4.83, "lower_mark_eV": -6.7, "upper_mark_eV": -1.7}}, "shares_within_0.3_eV_of_the_valence_band_top_percent": {"Pu 5f": 88, "S 3p": 3, "O 2p": 2, "Cu 3d": 2, "Pu 6d": 2, "La 5d": 1, "the rest": 2}, "shares_within_0.3_eV_of_the_conduction_band_bottom_percent": {"Pu 5f": 82, "Pu 6d": 6, "S 3p": 3, "O 2p": 2, "Cu 3d": 2, "La 5d": 1, "La 4f": 1, "the rest": 3}, "shares_of_the_highest_filled_state_percent": {"Pu 5f": 82, "S 3p": 8, "Cu 3d": 3, "O 2p": 2, "Pu 6d": 2, "the rest": 2}, "shares_of_the_lowest_empty_state_percent": {"Pu 5f": 77, "Pu 6d": 6, "O 2p": 3, "S 3p": 2, "Cu 3d": 2, "La 5d": 1, "the rest": 9}, "other_spins_edge_below_the_valence_band_top_eV": 0.98, "other_spins_edge_above_the_conduction_band_bottom_eV": 0.78, "top_and_bottom_have_opposite_spins": false}, "structure": {"cell": {"a": 3.929, "c": 8.49}, "sites": [["La", "1a", 0, 0, 0], ["Cu", "2c", 0.5, 0, 0.3569], ["Pu", "1b", 0.5, 0.5, 0.7017], ["O", "2c", 0.5, 0, 0.8454], ["S", "1a", 0, 0, 0.5148], ["S", "1b", 0.5, 0.5, 0.1902]], "relaxed_in": "r²SCAN", "starting_structure": "a calculated one from the Open Quantum Materials Database"}, "ground_state": {"method": "r²SCAN", "program": "our DFT code", "energy_above_hull_meV_per_atom": 47, "magnetic_order": "ferromagnetic", "kind_of_order_is_decided_in_this_method": false}, "notes_on_the_results": {"notes": ["The remaining notes are on the crystal's structure and ground state.", "The ground state's moments on plutonium are the spins alone, without the orbital moments that spin–orbit coupling brings. The real moments on plutonium, and their order, may be quite different, or they may vanish.", "The magnetic order is undecided, since the lowest states are too close to rank with confidence.", "The gap depends on the order: in r²SCAN and on the same k-points, another state, with opposed spins and no net moment, has a gap that is 0.10 eV wider.", "A distortion to a lower symmetry shifts atoms by up to 0.02 Å, which is averaged out in the structure that is given."]}, "run_times": {"this_property": ["Our DFT code, r²SCAN single point with density of states (32 atoms, 80 k-points, 350-point k-mesh for the density of states, spin-polarised): 14 min on 16 vCPUs (Intel Xeon)."]}}